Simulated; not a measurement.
{"formula": "CaMg(CO3)2", "space_group": "R-3", "property": "the electronic and static permittivities, Born charges and optical vibrations at Γ", "method": {"name": "the dielectric response, starting from the crystal as relaxed in r²SCAN", "program": "our DFT code", "run_in": "r²SCAN", "as_run": ["Our DFT code calculated the response to a field and the vibrations at Γ by perturbation theory in r²SCAN, for the relaxed crystal."], "by_quantity": ["birefringence: r²SCAN, of the electrons alone, at long wavelengths; in size", "refractive index: r²SCAN, of the electrons alone, at long wavelengths"], "in_general": "Perturbation theory gives the electronic permittivity and, except in most magnets, the Born charges. Where it can't take the ground state's functional, another stands in. Harmonic vibrations give the ions' part. Against measurements, r²SCAN's electronic permittivity was typically 5% off (HSE06's 2%), at worst 31% high or 66% low, and the top frequency 3%. Across 120 crystals, r²SCAN's static permittivity was typically 4% off below 20, and 21% above. Our DFT code gives the electrons' response and force constants. A repeat uses VASP. Our own scripts take slopes where runs give only forces or Berry phases, impose symmetry and sum rules, find the modes, and apply Gonze and Lee's formulas."}, "notes": ["Our DFT code calculated the response to a field and the vibrations at Γ by perturbation theory in r²SCAN, for the relaxed crystal."], "values": {"electronic_permittivity": 2.66, "static_permittivity": 7.5, "refractive_index": 1.63, "birefringence": 0.172, "lowest_optical_vibration_at_Γ_in_cm⁻¹": 152, "highest_vibration_at_Γ_without_the_longitudinal_shift_in_cm⁻¹": 1453, "highest_vibration_at_Γ_with_the_longitudinal_shift_in_cm⁻¹": 1585}, "structure": {"cell": {"a": 4.81, "c": 15.938}, "sites": [["Ca", "3a", 0, 0, 0], ["Mg", "3b", 0, 0, 0.5], ["C", "6c", 0, 0, 0.2427], ["O", "18f", 0.0344, 0.2827, 0.2437]], "relaxed_in": "r²SCAN", "starting_structure": "a measured one from the Crystallography Open Database"}, "notes_on_the_results": {"notes": ["Electronic permittivity ε∞, with the ions held: 2.84 in the plane of a and b and 2.29 along c, with a mean of 2.66. Well below the gap and above the vibrations, the mean gives a refractive index of 1.630, and the birefringence is 0.172, with the lower index for a field along c.", "Born charges in e, as means over directions: Ca +2.45, Mg +2.25, C +2.22 (principal values +0.42, +3.12 and +3.12), O −1.52 (principal values −2.46, −1.28 and −0.82).", "Static permittivity, with the ions free and the cell held: 8.03 in the plane of a and b and 6.38 along c, with a mean of 7.48. Of the 4.82 that the ions add to the mean, 1.39 comes from the vibration at 152 cm⁻¹ (kinetic energy 60% O and 36% Ca), 1.19 from that at 356 cm⁻¹ (63% Mg and 31% O) and 0.89 from that at 154 cm⁻¹ (69% O and 26% Ca). The polar vibrations' mean frequency, weighted by what each adds and taken over inverse squares, is 202 cm⁻¹.", "Optical vibrations at Γ, without the longitudinal shift, run from 152 to 1453 cm⁻¹, and number 27. The lowest one's kinetic energy is 60% O and 36% Ca, and the highest one's 74% C and 26% O. With the field that a long polar wave brings, the highest frequency in any direction is 1585 cm⁻¹."]}, "run_times": {"this_calculation": ["Our DFT code, r²SCAN DFPT Γ-point phonons, permittivity and Born charges with their ground state (10 atoms, 98 k-points): 61 s on 16 vCPUs (Intel Xeon)."]}}